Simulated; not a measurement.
{"formula": "Fe3Ni2Pd3", "space_group": "Pmmm", "property": "magnetocrystalline anisotropy and orbital moments", "method": {"name": "r²SCAN with spin–orbit coupling, in the projected form, by second variation, summed by tetrahedra", "program": "dft", "known_error": "On 20 ferromagnetic metals in our tests, given their measured structures and orders, it had the measured easy direction for 16 and the anisotropy constant within a factor of two for 10, but another order can reverse its sign. r²SCAN has no unique form for spins that can tilt. On 60 random magnets with small cells, in the DFT code but with smearing, older PAW data and coarser k-meshes, the spin–orbit part in its multicollinear form, which we trust less, differed from the projected form's by a median of 21%, and had the other sign for 6. In the projected form, second variation came within 10% of self-consistent runs for 56 of the 58 of those that had both."}, "notes": ["The anisotropy field is 2K/M, the magnetic hardness is √(K/μ₀M²), and the bound on the energy product is for a coercivity as large as that field.", "The anisotropy is for 0 K, and includes the dipolar energy. We haven't tested the orbital moments against measurements.", "An element's sites are numbered as they come in the structure.", "The remaining notes are on the crystal's structure and ground state.", "r²SCAN puts the magnetic metals Cr, Fe and Co too low in energy beside many of their compounds, so one that has been made can seem unstable, most of all where that element is among its competing phases.", "r²SCAN can give a metal moments that are too large, or that the real one lacks, and can choose the wrong order."], "structure": {"cell": {"a": 3.629, "b": 3.752, "c": 7.568}, "sites": [["Fe", "1a", 0, 0, 0], ["Fe", "1c", 0, 0, 0.5], ["Fe", "1f", 0.5, 0.5, 0], ["Ni", "2r", 0, 0.5, 0.2412], ["Pd", "1h", 0.5, 0.5, 0.5], ["Pd", "2s", 0.5, 0, 0.2435]], "relaxed_in": "r²SCAN", "starting_structure": "a calculated one from the Alexandria database"}, "values": {"anisotropy_constant_MJ_per_m3": 0.45, "anisotropy_energy_meV_per_magnetic_atom": 0.058, "easy_axis": "b", "hard_axis": "a", "direction_is_clear_of_the_k_point_error": true, "anisotropy_field_T": 0.84, "magnetic_hardness_parameter": 0.56, "bound_on_the_energy_product_kJ_per_m3": 363, "spin_magnetisation_T": 1.35, "orbital_moments_μB": {"spins along b": {"Fe1": 0.05, "Fe2": 0.065, "Fe3": 0.054, "Ni": 0.055, "Pd1": 0.034, "Pd2": 0.031}, "spins along c": {"Fe1": 0.06, "Fe2": 0.065, "Fe3": 0.057, "Ni": 0.055, "Pd1": 0.037, "Pd2": 0.029}}}, "ground_state": {"method": "r²SCAN", "program": "dft", "energy_above_hull_meV_per_atom": 39, "magnetic_order": "ferromagnetic"}, "notes_on_the_results": {"notes": ["Spin–orbit coupling is added to the collinear state by second variation. In r²SCAN the spin moments within atomic spheres are Fe1 3.19, Fe2 3.42, Fe3 3.13, Ni 0.87, Pd1 0.35, Pd2 0.34 μB. The magnetic atoms are taken to be those of Fe1, Fe2, Fe3 and Ni.", "The easiest direction is b. Spins along c cost 0.058 meV per magnetic atom more, and along a, the hardest, 0.076. The barrier between the first two is K = 0.45 MJ/m³, to within about 0.03 from the k-points and how they are summed.", "In meV per magnetic atom, the energy along c less that along b is made of +0.0349 from spin–orbit coupling in second variation with smearing, −0.0005 from removing the smearing and +0.0235 from the dipolar fields between the atoms (without a sample's shape). Half the change in each element's spin–orbit energy is Fe −0.0364, Ni +0.0124, Pd +0.0564. That splits what two elements cause together equally between them, and would add up to the first part if second order were exact.", "Orbital moments are means over a site's atoms, projected on orthogonalised (Löwdin) atomic orbitals, in second variation, and positive where parallel to the atom's spin.", "The dipolar part is summed over the spin density of the run without spin–orbit coupling. It leaves out each atom's field on itself, taking an atom to be all the points that lie nearest to it. With touching spheres as the atoms, it would be +0.0232 meV per magnetic atom, in place of +0.0235.", "In its projected form, r²SCAN sees the spin density only along the direction that is being tested, so a tilt of the spins away from that direction has no exchange field.", "The finest k-mesh has 3,920 points. The directions' energies are summed on it by tetrahedra, which have no smearing but converge more slowly with the k-mesh. The density, the spin and orbital moments and the elements' shares have a Gaussian smearing of 0.1 eV. The PAW data and the cutoff, of 561 eV, are the defaults of the DFT code."]}, "run_times": {"this_property": ["r²SCAN single point (8 atoms, 490 k-points, spin-polarised): 71 s on 4 vCPUs (Intel Xeon).", "NumPy and SciPy, dipolar sum over the spin density: 6 s on 4 vCPUs (Intel Xeon).", "r²SCAN single point with force-theorem magnetic anisotropy, continued from the converged state (8 atoms, 490 k-points, 3,920-point k-mesh for the non-self-consistent bands, spin-polarised): 11 min on 4 vCPUs (Intel Xeon).", "Together these used 49 vCPU-minutes."]}}